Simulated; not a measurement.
{"property": "formation energy and charge levels of a defect in a 2D semiconductor or insulator", "host": "monolayer MoSSe (Janus 2H)", "formula": "MoSSe", "defect": "F on a site of Se", "symbol": "F_Se", "series": ["Atoms on a site of Se, in monolayer MoSSe, with what is put in changing", "Monolayers with F on the site of an anion, with the host changing"], "method": "Plane-wave PAW DFT in our DFT code, on a free-standing monolayer that repeats only in its plane, with no symmetry and no vibrations. r²SCAN+rVV10 made 72 rough relaxations in a cell of 48 sites at one k-point, from different sites, remade bonds, random moves and net spins, and from the lowest neutral shapes among 120 relaxations in the learned potential PET-MAD and in another. r²SCAN+rVV10 relaxed the lowest few at each charge in the main cell of 108 sites at Γ, and HSE06, which has no dispersion here, relaxed the lowest few of those, and each charge's shape at the next. r²SCAN+rVV10 also tried HSE06's lowest. rev-vdW-DF2 relaxed only r²SCAN+rVV10's lowest, or failing that HSE06's. Each of these three functionals has its own lattice, which is held. Forces were brought under 0.025 eV/Å. The charges from −2 to +2 were tried. The screened hybrid is a single point on HSE06's structure. It is r²SCAN with a share of exact exchange that follows the sheet's calculated screening, from 6% at short range to 100% at long range. Spin–orbit coupling is only in the values that name it, which are single points with any moment along the normal. Each listed charge's lowest state in the main cell was tested by our DFT code's search for lower electronic states. A charged cell is corrected to a lone defect by our own form of the dielectric-slab correction (after Komsa and others, Phys. Rev. X 4, 031044), with r²SCAN+rVV10's static polarisabilities and the far atoms' potentials.", "lab_check_and_known_error": "This kind missed its lab check for levels, sites and ionisation energies, and passed it for the type of doping. The levels were measured by tunnelling in Mo and W dichalcogenides on substrates, while these sheets are free, and are themselves uncertain by 0.1 to 0.35 eV. With spin–orbit shifts added, HSE06's one-electron levels missed 21 measured depths by 0.30 eV on average (14% of the gap, against a mark of 10%), mostly by being shallower, and ordered 87% of clearly different pairs rightly. Its charge transition levels missed 12 by 0.29 eV (15%), the screened hybrid's by 0.27 (14%), and both ordered only 55% rightly. HSE06 had the measured type of doping in 24 of 26 cases, and the site, shape or spin in 10 of 14, some of them measured on thicker crystals, and two hosts' ionisation energies missed by 3% on average. Before doubtful measurements were set aside those were 25 of 29, 10 of 15 and, for three hosts, 6%. No formation energy was checked against a measurement. In r²SCAN+rVV10, and mostly in Mo and W dichalcogenides, a cell about twice as large moved formation energies and levels by 0.02 eV on average (under 1% of the mean energy or gap), though a shallow carrier's can move by 0.2. In that functional VASP repeated 49 formation energies to 0.02 eV on average (0.7% of their mean size), and 99 levels to under 0.01 eV (0.3% of the gap). In 59 cases from across this kind, a search with three times the starts found an HSE06 state that was over 0.1 eV lower (4% of a typical gap) at 10 of 195 charges, by up to 0.85 eV, though at none in a Mo or W dichalcogenide.", "definitions": "A defect counts as named while its guests stay near their sites and no other atom leaves its own by most of a bond. Other defects of the same atoms, such as swaps, weren't searched in full. Charge transition levels are thermodynamic, between the lowest shapes and spins found at each charge, and include the weakly screened energy of charging a sheet in vacuum. Of the band gaps, only the screened hybrid's and G₀W₀'s have that energy too, so a level just beyond another method's edge (a negative depth) can be inside a free sheet's gap. The screened hybrid's depths can be a few tenths of an eV too large, as its gap is mostly wider than G₀W₀'s and lacks spin–orbit coupling. A substrate or a dielectric would narrow the gap, and make donors and acceptors shallower. A carrier spreads over the cell if its mean weight on the outer half of the atoms is over 60% of that on all. A charge that is only such a carrier isn't counted, and a method that doesn't hold a charge has no value for its levels. A defect that is positive at mid-gap acts as a donor, and one that is negative as an acceptor, while a neutral one may still be a deep trap. There two charges are given where a level lies within 0.1 eV, and a neutral defect's spread carrier counts as given up. The screening length is 2π times the in-plane polarisability. One-electron levels are Kohn–Sham eigenvalues above that method's valence band, aligned by the far atoms with no charge correction. They're among the ten bands on either side of the last filled one, less those that spread over the cell. Without spin or spin–orbit coupling each holds two electrons. HSE06's solid reservoirs have r²SCAN+rVV10's cells, which are scaled to its own minimum unless they hold layers, chains or molecules. In a limit that is rich in one of the host's elements, the monolayer sets the other's, and no further compound is considered. A method in which the monolayer is unstable against its elements has no such limits. Heights count from the bent sheet, and nearest atoms are in Å from the defect's middle, with z along the normal. Moments are Hirshfeld's. A small v is a vacancy.", "notes": ["F_Se(-1) has another spin within 0.05 eV in HSE06, so its spin is undecided.", "At the charge +2, r²SCAN+rVV10 didn't hold a further hole at the defect.", "At the charge -2, HSE06 didn't hold a further electron at the defect.", "In HSE06 the charge -1 is stable over less than 0.15 eV, which is within the method's error."], "host_values": {"vacuum": "Energies count from the mean of the two faces' vacuum levels. In HSE06 that of the S face, at positive z, lies 0.78 eV above the Se face's.", "lattice_constants_Å": {"HSE06": [3.215], "r²SCAN+rVV10": [3.237], "rev-vdW-DF2": [3.236]}, "bonds_in_HSE06_Å": {"Mo–S": [2.4], "Mo–Se": [2.5]}, "band_gap_eV": {"HSE06": 2.1, "screened hybrid": 2.59, "r²SCAN+rVV10": 1.67, "rev-vdW-DF2": 1.61, "r²SCAN+rVV10 with spin–orbit coupling": 1.6, "G₀W₀ from r²SCAN, on HSE06's structure": 2.33}, "valence_band_from_the_vacuum_eV": {"HSE06": -6.07, "screened hybrid": -6.33, "r²SCAN+rVV10": -5.88, "rev-vdW-DF2": -5.86, "r²SCAN+rVV10 with spin–orbit coupling": -5.82}, "static_screening_length_in_r²SCAN+rVV10_Å": 46.3, "formation_energy_eV_per_formula_unit": {"HSE06": -2.58, "r²SCAN+rVV10": -2.38, "rev-vdW-DF2": -2.23}}, "formation_energy_when_neutral_eV": {"from F₂ gas and solid Se (P3_121)": {"HSE06": -0.71, "r²SCAN+rVV10": -1.07, "rev-vdW-DF2": -0.88}}, "charge_with_the_Fermi_level_at_mid_gap": {"HSE06": "+1 or 0", "screened hybrid": "+1 or 0", "r²SCAN+rVV10": "+1 or 0", "rev-vdW-DF2": "+1 or 0"}, "charges_stable_within_the_gap": {"HSE06": [1, 0, -1], "screened hybrid": [1, 0, -1]}, "charge_transition_levels": [{"transition": "(+1/0)", "from_the_vacuum_eV": {"HSE06": -5.11, "screened hybrid": -5.06, "r²SCAN+rVV10": -5.08, "rev-vdW-DF2": -5.06, "r²SCAN+rVV10 with spin–orbit coupling": -5.07}, "above_the_valence_band_eV": {"HSE06": 0.96, "screened hybrid": 1.28, "r²SCAN+rVV10": 0.8, "rev-vdW-DF2": 0.8, "r²SCAN+rVV10 with spin–orbit coupling": 0.74}, "below_the_conduction_band_eV": {"HSE06": 1.14, "screened hybrid": 1.32, "r²SCAN+rVV10": 0.86, "rev-vdW-DF2": 0.81, "r²SCAN+rVV10 with spin–orbit coupling": 0.86}}, {"transition": "(0/-1)", "from_the_vacuum_eV": {"HSE06": -4.03, "screened hybrid": -4.0, "r²SCAN+rVV10": -4.04, "rev-vdW-DF2": -4.04, "r²SCAN+rVV10 with spin–orbit coupling": -4.04}, "above_the_valence_band_eV": {"HSE06": 2.04, "screened hybrid": 2.33, "r²SCAN+rVV10": 1.84, "rev-vdW-DF2": 1.82, "r²SCAN+rVV10 with spin–orbit coupling": 1.78}, "below_the_conduction_band_eV": {"HSE06": 0.06, "screened hybrid": 0.26, "r²SCAN+rVV10": -0.17, "rev-vdW-DF2": -0.21, "r²SCAN+rVV10 with spin–orbit coupling": -0.18}}], "agreement_of_the_methods": "HSE06, r²SCAN+rVV10 and rev-vdW-DF2 agree on the sign of the formation energy from the elements, and span 0.36 eV, or 34% of the largest. HSE06, screened hybrid, r²SCAN+rVV10 and rev-vdW-DF2 agree on its charge at mid-gap, though a level lies close to there. From the vacuum, the 4 functionals' (+1/0) levels span 0.05 eV, or 2% of HSE06's gap. From the vacuum, the 4 functionals' (0/-1) levels span 0.04 eV, or 2% of HSE06's gap.", "states": [{"charge": 1, "method": "HSE06", "net_spin_μB": 0, "structure": "One F lies 0.51 Å inwards from a site of Se, with 3 Mo at 2.19 Å.", "Bader_charges_e": ["F -0.73"], "one_electron_levels_in_the_gap_eV": {"HSE06": ["1.92 (×3): empty, 72% on Mo, 13% on Se, 11% on S"], "r²SCAN+rVV10 with spin–orbit coupling": ["1.32 (×2): empty", "1.36 (×2): empty", "1.41 (×2): empty"]}, "charge_correction_eV": 0.73, "nearest_atoms": ["F 0.00 0.00 -1.03", "Mo -1.58 0.91 0.17", "Mo 0.00 -1.82 0.17", "Mo 1.58 0.91 0.17", "S 0.00 0.00 1.73", "Se -3.15 0.01 -1.55", "Se -1.58 2.73 -1.55", "Se 1.57 -2.73 -1.55", "Se 1.58 2.73 -1.55", "Se -1.57 -2.73 -1.55", "Se 3.15 0.01 -1.55", "Mo 0.00 3.68 0.13", "Mo -3.18 -1.84 0.13", "Mo 3.18 -1.84 0.13"]}, {"charge": 0, "method": "HSE06", "net_spin_μB": 1, "structure": "One F lies 0.39 Å inwards and 0.26 Å sideways from a site of Se, with 2 Mo at 2.13 Å. From it, that site's other neighbours are 1 Mo at 2.64 Å.", "largest_moments_μB": ["Mo 0.83", "F 0.06"], "Bader_charges_e": ["F -0.75"], "one_electron_levels_in_the_gap_eV": {"HSE06": ["0.47: up, filled, 64% on Mo, 14% on S, 14% on Se, 7% on F"], "r²SCAN+rVV10 with spin–orbit coupling": ["0.68: filled"]}, "nearest_atoms": ["F 0.00 0.00 -1.16", "Mo 1.35 1.02 0.13", "Mo -0.21 -1.68 0.13", "Mo -1.90 1.10 0.30", "S -0.24 0.14 1.69", "Se 2.95 0.13 -1.57", "Se 1.36 -2.62 -1.57", "Se -1.82 2.84 -1.50", "Se -3.37 0.15 -1.50", "Se -1.81 -2.59 -1.57", "Se 1.34 2.86 -1.57", "Mo 2.97 -1.72 0.12"]}, {"charge": -1, "method": "HSE06", "net_spin_μB": 2, "structure": "One F lies 0.28 Å inwards and 0.28 Å sideways from a site of Se, with 1 Mo at 2.07 Å. From it, that site's other neighbours are 2 Mo at 2.56 Å.", "largest_moments_μB": ["Mo 0.88", "Mo 0.88", "Mo 0.17", "Mo -0.13", "F 0.12", "Mo -0.06", "Mo -0.06"], "Bader_charges_e": ["F -0.77"], "one_electron_levels_in_the_gap_eV": {"HSE06": ["0.81: up, filled, 64% on Mo, 15% on S, 12% on Se, 9% on F", "0.92: up, filled, 68% on Mo, 13% on Se, 12% on S, 7% on F", "0.18: down, filled, 66% on Mo, 23% on S, 11% on Se"], "r²SCAN+rVV10 with spin–orbit coupling": ["0.14: filled", "1.00: filled", "1.14: filled"]}, "charge_correction_eV": 0.74, "nearest_atoms": ["F 0.00 0.00 -1.26", "Mo 1.34 0.78 0.10", "Mo -0.25 -2.04 0.27", "Mo -1.89 0.81 0.27", "S -0.24 -0.14 1.69", "Se 2.94 -0.14 -1.58", "Se 1.35 2.62 -1.58", "Se -1.82 2.57 -1.52", "Se 1.31 -2.86 -1.52", "Se -3.38 -0.14 -1.51", "Se -1.81 -2.86 -1.51", "Mo 2.98 -1.97 0.12", "Mo -0.22 3.57 0.12"], "next_states_found": [{"higher_by_eV": {"HSE06": 0.03}, "net_spin_μB": 0, "structure": "One F lies 0.25 Å inwards and 0.31 Å sideways from a site of Se, with 1 Mo at 2.06 Å. From it, that site's other neighbours are 2 Mo at 2.59 Å. Its moments are opposed (a broken-symmetry state), so this isn't a true gap between multiplets."}, {"higher_by_eV": {"HSE06": 0.11}, "net_spin_μB": 0, "structure": "One F lies 0.24 Å inwards and 0.44 Å sideways from a site of Se, with 2 Mo at 2.13 Å. From it, that site's other neighbours are 1 Mo at 2.89 Å."}]}], "run_times": ["r²SCAN+rVV10 single point in our DFT code (48 atoms): 18 s on 4 vCPUs (AMD EPYC).", "r²SCAN+rVV10 rough relaxations of the search, up to eight in turn, in our DFT code, 20 runs (48 atoms): 48 to 2,587 s each on 4 vCPUs (AMD EPYC, Intel Xeon).", "relaxations with a learned potential, and not DFT (48 atoms): 12 s on one shared H100.", "relaxations with the learned potential PET-MAD, and not DFT (48 atoms): 79 s on 16 vCPUs (AMD EPYC).", "r²SCAN+rVV10 single point in our DFT code, 5 runs (108 atoms): 34 to 182 s each on 16 vCPUs (AMD EPYC, Intel Xeon).", "r²SCAN+rVV10 relaxation in our DFT code, 10 runs (108 atoms): 51 to 853 s each on 16 vCPUs (AMD EPYC, Intel Xeon).", "HSE06 single point in our DFT code (108 atoms): 14 s on one H200.", "HSE06 relaxation in our DFT code, 10 runs (108 atoms): 13 to 52 s each on one H100.", "HSE06 search for a lower electronic state in our DFT code, 3 runs (108 atoms): 51 to 84 s each on one H100.", "r²SCAN+rVV10 search for a lower electronic state in our DFT code, 4 runs (108 atoms): 481 to 1,595 s each on 16 vCPUs (Intel Xeon).", "screened hybrid single point in our DFT code (108 atoms): 28 s on one H200.", "screened hybrid single point with a search for a lower electronic state in our DFT code, 3 runs (108 atoms): 61 to 130 s each on one H100.", "rev-vdW-DF2 single point in our DFT code (108 atoms): 40 s on 16 vCPUs (AMD EPYC).", "rev-vdW-DF2 relaxation with a search for a lower electronic state in our DFT code, 3 runs (108 atoms): 69 to 475 s each on 16 vCPUs (AMD EPYC, Intel Xeon).", "r²SCAN+rVV10 spin–orbit single point in our DFT code (108 atoms): 14 s on one H200.", "r²SCAN+rVV10 spin–orbit single point with a search for a lower electronic state in our DFT code, 3 runs (108 atoms): 24 to 56 s each on one H100."]}